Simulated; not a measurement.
{"formula": "GdRh", "space_group": "Pm-3m", "property": "relaxed structure and ground state", "method": {"name": "AM05", "program": "VASP 6.6.1", "in_general": "The crystal is relaxed with density functional theory in VASP, a plane-wave PAW code, using AM05, a GGA functional, with spin. DFT starts from a learned potential's guess (PET-MAD or PET-OMat) where that lies near the starting structure, and from the starting structure too where the guess goes far. A few collinear magnetic orders are tried wherever a moment survives, and the relaxation keeps the starting symmetry unless such an order lowers it. All this is at 0 K, for perfectly ordered crystals, without zero-point energy, spin–orbit coupling, a Hubbard U or long-range dispersion forces. VASP gives the energies, forces and stresses, and our own optimiser moves the atoms and the cell, with the stress corrected for the finite cutoff."}, "caution": "Some of these results are doubtful; see the notes after them.", "structure": {"cell": {"a": 3.405}, "sites": [["Gd", "1a", 0, 0, 0], ["Rh", "1b", 0.5, 0.5, 0.5]], "relaxed_in": "AM05", "starting_structure": "a measured one from the Crystallography Open Database", "before_relaxation": {"space_group": "Pm-3m", "cell": {"a": 3.435}, "sites": [["Gd", "1a", 0, 0, 0], ["Rh", "1b", 0.5, 0.5, 0.5]]}}, "values": {"volume_Å3_per_atom": 19.75, "density_g_per_cm3": 10.94, "formation_energy_eV_per_atom": -0.708, "band_gap_eV": 0.0, "magnetic_order": "ferromagnetic", "net_spin_moment_μB_per_formula_unit": 7.02, "largest_atomic_spin_moment_μB": 6.94}, "measured": ["Measured at an unlisted temperature: a = 3.435 Å (Zeitschrift für Metallkunde 64, 197, 1973; COD 1523669). The relaxed volume is 2.6% smaller."], "notes_on_the_results": {"notes": ["Relaxed GdRh: space group Pm-3m, 2 atoms in the primitive cell, 19.75 Å³ per atom, 10.94 g/cm³", "Neighbours: Gd has 8 Rh at 2.95 Å and 6 Gd at 3.41 Å. Rh has 8 Gd at 2.95 Å and 6 Rh at 3.41 Å.", "Formation energy: −0.708 eV per atom, from hcp Gd (space group P6_3/mmc, antiferromagnetic in AM05, unlike the real metal) and fcc Rh (space group Fm-3m).", "Magnetism: undecided, since the lowest states are too close to rank with confidence. One has opposed spins and no net moment, and the results here are for another, which is ferromagnetic, with a net moment of 7.02 μB per formula unit (μ₀M = 2.073 T). The moments within atomic spheres, whose radii are about 0.4 of each atom's shortest bond and so grow with it, are Gd 6.94, Rh −0.05 μB.", "No state is clearly lower than this one, of those found from four collinear starts. On the structure relaxed from parallel spins, rougher runs with fewer k-points give the states these energies in meV per Gd, by the share of Gd–Gd pairs that are opposed: 2/3 at 3.40 Å, −3.1; 1/3 at 3.40 Å, −2.3; parallel, 0; all at 3.40 Å, +3.0. With each relaxed and with the full k-points, the best other state lies 0.4 meV per Gd lower. That is within these runs' error, and here parallel spins are shown.", "Band gap (AM05): none, so it is a metal. The density of states at the Fermi level, averaged over about 0.1 eV, is 0.56 per eV per atom. Its spin polarisation is 1%, in favour of the minority spin."]}, "run_times": {"this_calculation": ["VASP, AM05 single point, 6 runs (spin-polarised, light settings): from 23 s (2 atoms, 108 k-points) to 66 s (4 atoms, 512 k-points) on 16 vCPUs, summing to 3.7 min.", "The learned potential PET-OMat, finite-difference Hessian to precondition DFT's relaxation, 3 runs: from 8 s to 12 s (both of those: 2 atoms) on 4 vCPUs (AMD EPYC), summing to 31 s.", "VASP, AM05 relaxation, 3 runs (spin-polarised): from 49 s (2 atoms, 1,024 k-points, 3 steps) to 7.4 min (4 atoms, 1,458 k-points, 4 steps) on 16 vCPUs, summing to 9.3 min.", "VASP, AM05 single point with band energies (2 atoms, 2,916 k-points, bands at 118 k-points, spin-polarised): 30 s on 16 vCPUs (Intel Xeon).", "Together these used 3.6 vCPU-hours."]}}